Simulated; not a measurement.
{"series": "Ni on Mg's site in different crystals", "what_changes": "the host, in order of its band gap", "about": "These values are gathered from the members' own records, and the series may have further members that aren't given here. A pair of members is compared in the methods that have both. The methods disagree on it if two put it in opposite orders, each by more than any stated margin, and it's otherwise too close to tell if one is within that margin. Signs are counted likewise. A percentage is null where the mean size is within the margin. Agreement between methods doesn't show that they're right.", "quantities": [{"quantity": "the donor level, at which it stops being positive, in eV below the conduction-band bottom", "methods_and_checks": ["Each member is one guest atom in a supercell at one k-point, corrected for the cell's size, and usually by a larger cell in r²SCAN, which in narrow gaps has four. With VASP its structures were searched for in PBEsol and relaxed in r²SCAN, with rVV10 where that is named. The hybrids HSE06 and DD-RSH-CAM, in our DFT code, start mainly from those and from each other's, and r²SCAN's levels are set against HSE06's band edges, so the three aren't independent. Spin–orbit coupling is left out. Where an element has several sites, members may be on different ones. A value that isn't settled is left out, and the members' own records have further doubts. On 104 measured levels r²SCAN was 14% of the gap off on average, which passed our mark. It missed on 3d metals on a site and in Ge. On 105 measured levels HSE06 was 13% of the gap off on average, which passed our mark. It missed on 3d metals on a site, on interstitials and in Ge. On 98 measured levels DD-RSH-CAM was 16% of the gap off on average, which passed our mark. It missed on 3d metals on a site, on interstitials, in Ge, on single acceptors, on interstitial hydrogen and on 3d metals. The tests of the method as it's run here weren't blind: the calculation, and our rules for which values count, were refined after results on those cases had been seen, though nothing was fitted to them. In earlier blind tests against measurement, all three passed our mark on hydrogen and missed it on single donors, and r²SCAN passed it on 3d metals and missed it on single acceptors. A level in the gap is never negative, so the tally of signs says nothing here."], "members": [{"member": "MgZn7Se8 (F-43m)", "note": "None was found in HSE06 and DD-RSH-CAM.", "r²SCAN": 2.09}, {"member": "MgZn3Se4 (P-43m)", "note": "None was found in HSE06 and DD-RSH-CAM.", "r²SCAN": 2.15}, {"member": "Mg3CdTe4 (P-43m)", "note": "None was found in HSE06 and DD-RSH-CAM.", "r²SCAN+rVV10": 2.36}, {"member": "MgZnSe2 (P-4m2)", "note": "It isn't settled in DD-RSH-CAM.", "r²SCAN+rVV10": 2.4, "HSE06": 2.93}, {"member": "MgZnO2 (Pmc2_1)", "note": "It isn't settled in DD-RSH-CAM.", "r²SCAN": 1.96, "HSE06": 2.32}, {"member": "MgO (Fm-3m)", "r²SCAN": 5.04, "HSE06": 5.53, "DD-RSH-CAM": 6.7}], "agreement": {"margin": 0.05, "all methods": {"on_each_member's_sign": {"agree": 3, "disagree": 0}, "on_each_pair's_order": {"agree": 1, "disagree": 0}}, "HSE06 against r²SCAN": {"on_each_member's_sign": {"agree": 2, "disagree": 0}, "on_each_pair's_order": {"agree": 1, "disagree": 0}, "mean_difference": 0.425, "mean_absolute_difference_as_percent_of_the_mean_size": 12.1, "mean_absolute_difference_in_changes_between_members_as_percent_of_their_mean_size": 4.2}}}, {"quantity": "the acceptor level, at which it turns negative, in eV above the valence-band top", "methods_and_checks": ["Each member is one guest atom in a supercell at one k-point, corrected for the cell's size, and usually by a larger cell in r²SCAN, which in narrow gaps has four. With VASP its structures were searched for in PBEsol and relaxed in r²SCAN, with rVV10 where that is named. The hybrids HSE06 and DD-RSH-CAM, in our DFT code, start mainly from those and from each other's, and r²SCAN's levels are set against HSE06's band edges, so the three aren't independent. Spin–orbit coupling is left out. Where an element has several sites, members may be on different ones. A value that isn't settled is left out, and the members' own records have further doubts. On 104 measured levels r²SCAN was 14% of the gap off on average, which passed our mark. It missed on 3d metals on a site and in Ge. On 105 measured levels HSE06 was 13% of the gap off on average, which passed our mark. It missed on 3d metals on a site, on interstitials and in Ge. On 98 measured levels DD-RSH-CAM was 16% of the gap off on average, which passed our mark. It missed on 3d metals on a site, on interstitials, in Ge, on single acceptors, on interstitial hydrogen and on 3d metals. The tests of the method as it's run here weren't blind: the calculation, and our rules for which values count, were refined after results on those cases had been seen, though nothing was fitted to them. In earlier blind tests against measurement, all three passed our mark on hydrogen and missed it on single donors, and r²SCAN passed it on 3d metals and missed it on single acceptors. A level in the gap is never negative, so the tally of signs says nothing here."], "members": [{"member": "MgZn7Se8 (F-43m)", "note": "None was found in DD-RSH-CAM.", "r²SCAN": 1.97, "HSE06": 1.95}, {"member": "MgZn3Se4 (P-43m)", "note": "None was found in DD-RSH-CAM.", "r²SCAN": 2.04, "HSE06": 2.0}, {"member": "Mg3CdTe4 (P-43m)", "r²SCAN+rVV10": 1.84, "HSE06": 1.68, "DD-RSH-CAM": 3.19}, {"member": "MgZnSe2 (P-4m2)", "note": "It isn't settled in DD-RSH-CAM.", "r²SCAN+rVV10": 2.28, "HSE06": 2.26}, {"member": "MgZnO2 (Pmc2_1)", "note": "None was found in HSE06. None is counted, though there may be one, in r²SCAN. It isn't settled in DD-RSH-CAM."}, {"member": "MgO (Fm-3m)", "r²SCAN": 5.64, "HSE06": 5.49, "DD-RSH-CAM": 7.96}], "agreement": {"margin": 0.05, "all methods": {"on_each_member's_sign": {"agree": 5, "disagree": 0}, "on_each_pair's_order": {"agree": 4, "disagree": 0, "too_close_to_tell": 1}}, "r²SCAN against HSE06": {"on_each_member's_sign": {"agree": 3, "disagree": 0}, "on_each_pair's_order": {"agree": 2, "disagree": 0, "too_close_to_tell": 1}, "mean_difference": 0.07, "mean_absolute_difference_as_percent_of_the_mean_size": 2.2, "mean_absolute_difference_in_changes_between_members_as_percent_of_their_mean_size": 3.7}, "r²SCAN+rVV10 against HSE06": {"on_each_member's_sign": {"agree": 2, "disagree": 0}, "on_each_pair's_order": {"agree": 1, "disagree": 0}, "mean_difference": 0.09, "mean_absolute_difference_as_percent_of_the_mean_size": 4.6, "mean_absolute_difference_in_changes_between_members_as_percent_of_their_mean_size": 24.1}, "DD-RSH-CAM against HSE06": {"on_each_member's_sign": {"agree": 2, "disagree": 0}, "on_each_pair's_order": {"agree": 1, "disagree": 0}, "mean_difference": 1.99, "mean_absolute_difference_as_percent_of_the_mean_size": 55.5, "mean_absolute_difference_in_changes_between_members_as_percent_of_their_mean_size": 25.2}}}, {"quantity": "formation energy from the elements at 0 K, with the Fermi level in mid-gap, in eV", "methods_and_checks": ["The guest comes from its element at 0 K, and any atom that it replaces returns to its own, so no compound limits their chemical potentials. The Fermi level is in the middle of HSE06's gap, and each method has its own lowest charge there. The elements have r²SCAN's structures and magnetic orders in each method, but for weak moments and moves worth under 0.05 eV, and any change that r²SCAN found in a larger supercell is added in each. Unless it's noted otherwise, the r²SCAN and rev-vdW-DF2 values are VASP's, shifted by our DFT code's difference from it on single points in r²SCAN. The HSE06 value comes from the same code and supercells as its levels, with no dispersion forces. The rev-vdW-DF2 value comes from single points in VASP on r²SCAN's structures and spins, at each charge within 0.5 eV of the lowest in r²SCAN. HSE06's and rev-vdW-DF2's formation energies haven't been checked against measurements."], "members": [{"member": "MgZn7Se8 (F-43m)", "note": "HSE06's value rests on elemental Ni, and a hybrid is poorly suited to a magnetic metal.", "r²SCAN": 2.57, "HSE06": 1.76, "rev-vdW-DF2": 2.83}, {"member": "MgZn3Se4 (P-43m)", "note": "HSE06's value rests on elemental Ni, and a hybrid is poorly suited to a magnetic metal.", "r²SCAN": 2.64, "HSE06": 1.8, "rev-vdW-DF2": 2.9}, {"member": "Mg3CdTe4 (P-43m)", "note": "HSE06's value rests on elemental Ni, and a hybrid is poorly suited to a magnetic metal.", "r²SCAN+rVV10": 2.58, "HSE06": 1.73, "rev-vdW-DF2": 2.71}, {"member": "MgZnSe2 (P-4m2)", "note": "HSE06's value rests on elemental Ni, and a hybrid is poorly suited to a magnetic metal.", "r²SCAN+rVV10": 2.74, "HSE06": 1.82, "rev-vdW-DF2": 2.94}, {"member": "MgZnO2 (Pmc2_1)", "note": "The charge in mid-gap is 0 in r²SCAN, 0 in HSE06, +1 in rev-vdW-DF2. HSE06's value rests on elemental Ni, and a hybrid is poorly suited to a magnetic metal.", "r²SCAN": 4.11, "HSE06": 3.17, "rev-vdW-DF2": 4.59}], "agreement": {"margin": 0.1, "all methods": {"on_each_member's_sign": {"agree": 5, "disagree": 0}, "on_each_pair's_order": {"agree": 4, "disagree": 0, "too_close_to_tell": 6}}, "rev-vdW-DF2 against HSE06": {"on_each_member's_sign": {"agree": 5, "disagree": 0}, "on_each_pair's_order": {"agree": 4, "disagree": 0, "too_close_to_tell": 6}, "mean_difference": 1.14, "mean_absolute_difference_as_percent_of_the_mean_size": 55.4, "mean_absolute_difference_in_changes_between_members_as_percent_of_their_mean_size": 31.6}, "r²SCAN against HSE06": {"on_each_member's_sign": {"agree": 3, "disagree": 0}, "on_each_pair's_order": {"agree": 2, "disagree": 0, "too_close_to_tell": 1}, "mean_difference": 0.863, "mean_absolute_difference_as_percent_of_the_mean_size": 38.5, "mean_absolute_difference_in_changes_between_members_as_percent_of_their_mean_size": 9.2}, "r²SCAN+rVV10 against HSE06": {"on_each_member's_sign": {"agree": 2, "disagree": 0}, "on_each_pair's_order": {"agree": 0, "disagree": 0, "too_close_to_tell": 1}, "mean_difference": 0.885, "mean_absolute_difference_as_percent_of_the_mean_size": 49.9, "mean_absolute_difference_in_changes_between_members_as_percent_of_their_mean_size": null}}}]}